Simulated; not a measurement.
{"formula": "LaAgPoS", "space_group": "R-3m", "property": "electric field gradients and quadrupole couplings", "method": {"name": "r²SCAN+rVV10", "program": "dft", "known_error": "In our tests on 74 crystals, 83 quadrupole couplings of various elements lay typically 10% from the measured ones, and within 25% four times in five, though small ones can be far off."}, "notes": ["The gradients are for atoms at rest. Vzz is the tensor's principal value of largest size. A coupling is the size of eQVzz/h, for the isotope's tabulated quadrupole moment Q (Stone, IAEA, INDC(NDS)-0833, 2021).", "Spin–orbit coupling is left out, which can move the gradients at and beside Po. In our tests it moved some heavy elements' by next to nothing, and Bi's in Bi₂Se₃ by over half.", "We haven't compared a gradient at Po with measurement, so the known error doesn't cover it.", "The remaining notes are on the crystal's structure and ground state.", "Nearly all the compounds of Po from which the hull is built are copies of like elements' compounds, so a missing competing phase is likelier than usual.", "Without spin–orbit coupling, the gap in r²SCAN+rVV10 of a compound of Pb, Bi or Po can be far wider than the real one, as it is in PbTe and Bi₂Te₃.", "With spin–orbit coupling a gap in r²SCAN+rVV10 is usually too narrow, so it needn't be nearer the real one than the gap without."], "structure": {"cell": {"a": 4.73, "c": 35.89}, "sites": [["La", "6c", 0, 0, 0.1159], ["Ag", "6c", 0, 0, 0.3087], ["Po", "6c", 0, 0, 0.3899], ["S", "6c", 0, 0, 0.1964]], "relaxed_in": "r²SCAN+rVV10", "starting_structure": "a guess, made by putting other elements into another crystal's structure, with its cell estimated from like compounds, by learned potentials and a fit to DFT's volumes"}, "values": {"sites": {"La": {"Vzz_1e21_V_per_m2": 3.0, "asymmetry": 0.0, "Vzz_axis": "along c (towards a neighbouring S)", "isotope": "139La", "quadrupole_coupling_size_MHz": 15.0, "highest_NQR_line_MHz": 3.21}, "Ag": {"Vzz_1e21_V_per_m2": -0.86, "asymmetry": 0.0}, "Po": {"Vzz_1e21_V_per_m2": 10.6, "asymmetry": 0.0}, "S": {"Vzz_1e21_V_per_m2": -0.79, "asymmetry": 0.0, "isotope": "33S", "quadrupole_coupling_size_MHz": 1.32, "highest_NQR_line_MHz": 0.659}}}, "ground_state": {"method": "r²SCAN+rVV10", "program": "dft", "energy_above_hull_meV_per_atom": 56, "magnetic_order": "none"}, "run_times": {"this_property": ["r²SCAN+rVV10 single point with electric field gradients (8 atoms, 200 k-points): 46 s on 4 vCPUs (Intel Xeon)."]}}